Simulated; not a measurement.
{"formula": "SrPbGeS4", "space_group": "P2_1/m", "property": "spin–orbit splittings at the band edges", "method": {"name": "r²SCAN with spin–orbit coupling", "program": "dft", "known_error": "In our tests on 11 semiconductors with no atom heavier than tellurium, r²SCAN's split-off energies were typically 5% under the measured ones (in Carrier and Wei, arXiv:cond-mat/0403409), while its gaps are usually too narrow, and its spin splittings have had only one test against measurement (Sakano et al., arXiv:1205.3005)."}, "notes": ["The bands, and so the gap, were made self-consistent with spin–orbit coupling, with no atom moved.", "The crystal has an inversion, which with time reversal keeps every level twofold, so no band's spins are split.", "Coordinates of k are in the reciprocal axes of the conventional cell.", "The remaining notes are on the crystal's structure and ground state.", "The gap in r²SCAN+rVV10 is typically 20 to 30% too narrow, by our tests.", "With spin–orbit coupling a gap in r²SCAN+rVV10 is usually too narrow, so it needn't be nearer the real one than the gap without."], "structure": {"cell": {"a": 6.741, "b": 6.606, "c": 8.149, "beta": 108.02}, "sites": [["Sr", "2e", 0.2309, 0.25, 0.0571], ["Pb", "2e", 0.2468, 0.25, 0.564], ["Ge", "2e", 0.7703, 0.25, 0.2032], ["S", "2e", 0.5834, 0.25, 0.38], ["S", "2e", 0.605, 0.25, 0.9242], ["S", "4f", 0.0039, 0.0049, 0.7354]], "relaxed_in": "r²SCAN+rVV10", "starting_structure": "a calculated one from the Alexandria database"}, "values": {"r²SCAN_gap_without_the_coupling_eV": 2.1, "r²SCAN_gap_with_the_coupling_eV": 1.85, "valence_top_at": "Γ", "conduction_bottom_at": "near k = (0.19, 0, −0.04)", "valence_spin_splitting_meV": 0, "valence_spin_splitting_coefficient_α_eV_Å": 0, "conduction_spin_splitting_meV": 0, "conduction_spin_splitting_coefficient_α_eV_Å": 0}, "ground_state": {"method": "r²SCAN+rVV10", "program": "dft", "energy_above_hull_meV_per_atom": 20, "magnetic_order": "none"}, "notes_on_the_results": {"notes": ["Without the coupling, neither edge is a threefold level that lies clear of the other bands, so no split-off energy is given."]}, "run_times": {"this_property": ["r²SCAN single point (14 atoms, 24 k-points): 15 s on 4 vCPUs (Intel Xeon).", "r²SCAN single point (14 atoms, 120 k-points): 13 s on 16 vCPUs (Intel Xeon).", "r²SCAN single point with band energies (14 atoms, 24 k-points, bands at 75 k-points): 15 s on 16 vCPUs (Intel Xeon).", "r²SCAN single point with band energies, 2 runs (14 atoms, 24 k-points): 26 s (bands at 31 k-points) and 28 s (bands at 30 k-points) on 4 vCPUs (Intel Xeon).", "r²SCAN+SOC single point with band energies (14 atoms, 24 k-points, with a search for the band edges over many further k-points): 20 s on 16 vCPUs (Intel Xeon).", "Together these used 17 vCPU-minutes."]}}